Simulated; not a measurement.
{"fragment": "Si3H8", "formula": "Si3H8", "covered_by": "Si*, 3 in the cell, or 2.6 a nm²", "face": "NiSi(111)", "about": "Part of a network of reactions for the thermal atomic layer deposition of NiSi on itself. The slab was cut from the crystal at rev-vdW-DF2's lattice (a = 5.156, b = 3.364, c = 5.600 Å), and is 8.2 Å thick, with its lowest 57% of atoms held and Ni and Si outermost. In rev-vdW-DF2 it had the lowest surface energy, by only 1 to 3%, of 39 endings of 9 low-index faces that aren't polar, each in its smallest cell, at chemical potentials midway between those of the film's equilibria with its two neighbouring solids. In rev-vdW-DF2's tests of this slab with Cl, CO and an adatom, a finer k-mesh than the energies' moved an energy of adsorption by up to 0.01 eV (0.8%), a wider cell (where the site was the same) by 0.009 eV (0.7%), and more held layers by 0.03 eV (2.3%), where the percentages are of those energies' mean size.", "method": "Plane-wave PAW DFT in our DFT code. rev-vdW-DF2 made the structures and vibrations, from starts that learned potentials proposed, and r²SCAN+rVV10, optB88-vdW and RPBE are single points on those structures. optB88-vdW is close kin to rev-vdW-DF2, so their agreement shows little. RPBE has no dispersion, so it binds large fragments too weakly, to the slab and to each other. A star marks what is adsorbed. Energies are electronic, with no zero-point energy unless they say so. PET-MAD ran with D3 dispersion. The slab is Ni42Si48, with its lowest 51 atoms held, in a cell of 1.16 nm² by 27.5 Å, with a dipole correction. Its k-mesh is 2×2 shifted for structures and 3×3 shifted for energies, which are extrapolated from a Gaussian smearing of 0.2 eV. Each energy had a search for lower electronic states. rev-vdW-DF2's also tested for a magnet, and the other methods have spin only where it found one. In a bond or a structure the slab's atoms are marked (s) and the layer's (l), and z is from the slab's highest atom under the layer alone. Atoms count as bonded within 1.22 times the sum of their covalent radii plus 0.1 Å, and hollows of different stacking aren't told apart. Wavenumbers are with the slab held still, so by the reduced mass the stretch of a bond to one of its atoms is too low, by up to about half where that atom is much the lighter. The layer is held still too, so the stretch of a heavy atom's bond to one of its light atoms can be several times too low. The layer serves as the surface. Its atoms stay near their places in the lowest arrangement found in which all touch the slab, and none of the slab's moves by over about 1.8 Å. Each energy is taken against that layer alone. Whatever the equation names is added to the whole layer. Whether such a layer would form, or last at a process's temperature, isn't tested here.", "the_layer_alone_in_rev-vdW-DF2": {"copies_by_their_bonds": {"Si to 2 Ni and 3 Si": 3}}, "known_errors": ["Against 9 binding energies of H, O and small molecules on Ru, Rh and Ir, derived from measurements, the mean absolute error was 0.33 eV (29% of the mean size) in rev-vdW-DF2, 0.49 (43%) in r²SCAN+rVV10, 0.33 (29%) in optB88-vdW and 0.29 (25%) in RPBE. In rev-vdW-DF2, all of them were too strong. RPBE's error is mostly that of NH₃ and two alkanes, which it binds too weakly or not at all. In rev-vdW-DF2, 7 differences between them of over 0.2 eV (0.61 on average) were 25% off, and 100% had the right sign. So rev-vdW-DF2 missed our pass mark (0.2 eV and 25%, with differences under 50% off and 85% right in sign). Trends between faces are barely tested. No measured case had a halogen, a precursor or a large ligand, or was on Mo or a compound.", "That check is of clean faces. Among spectators only two values were checked, water's binding among O on Ru and CO's barrier to burning among O on Rh (with 0.44 of a layer, against the measured 0.5), and the mean absolute error was 0.18 eV (20% of the mean size) in rev-vdW-DF2, 0.33 (37%) in r²SCAN+rVV10, 0.18 (21%) in optB88-vdW and 0.27 (30%) in RPBE. These are too few for a pass.", "A lower arrangement may exist. A fragment that is no step's reactant has seldom had such a start.", "Of 161 random states and tops on covered faces, a search twice as long from another seed found one lower by over 0.1 eV for 29 (18%), by 1.12 eV at most, and only a higher one for 25. It found one for 1 of the 2 that had none.", "In 14 random cases with no spin in the narrower cells, VASP's r²SCAN+rVV10 gave the saddles' heights over their two ends within 0.008 eV of this program's on average (1.0% of their mean size), and 0.04 eV at worst."], "search": "The learned potential PET-MAD relaxed 112 starts, and then 64 changes to the lowest. The starts brought the free molecule down onto the layer, so a lower form may lie behind a barrier. Another learned potential relaxed the lowest again, with more starts. DFT relaxed 5 of the proposed structures.", "reaction": "Si3H8(g) → Si3H8*", "its_energy_eV": {"covered": {"rev-vdW-DF2": -0.52, "r²SCAN+rVV10": -0.49, "optB88-vdW": -0.64, "RPBE": 0.28, "range": "0.92 eV, 191% of their mean size (0.15 eV without RPBE)", "signs": "differ, but only by RPBE's"}, "clean": {"rev-vdW-DF2": -0.6, "r²SCAN+rVV10": -0.63, "optB88-vdW": -0.67, "RPBE": 0.28}}, "rise_from_the_clean_face_eV": {"rev-vdW-DF2": 0.08, "r²SCAN+rVV10": 0.14, "optB88-vdW": 0.03, "RPBE": 0.01, "range": "0.13 eV, of values near zero (0.11 eV without RPBE)", "signs": "too near zero to tell"}, "in_rev-vdW-DF2": {"bonded": "no bond to the slab", "bonded_on_the_clean_face": "no bond to the slab", "bonds_to_the_slab_Å": "none, and the nearest contact is 2.79 Å", "own_bonds_Å": {"Si1–H2": 1.49, "Si1–H3": 1.5, "Si1–H4": 1.5, "Si1–Si5": 2.35, "Si5–H6": 1.5, "Si5–H7": 1.5, "Si5–Si8": 2.35, "Si8–H9": 1.5, "Si8–H10": 1.5, "Si8–H11": 1.5}, "bader_charge_e": -0.05, "bader_charges_e": {"Si1": 1.94, "Si5": 1.26, "Si8": 1.93}, "work_function_eV": {"the_layer_alone": 4.85, "with_it": 4.76}, "wavenumbers_cm-1": "28 33 41 53 67 95 99 120 146 317 373 401 418 445 541 556 665 673 832 846 886 902 909 910 914 2085 2122 2126 2131 2136 2142 2147 2152", "structure_Å": "Si1 0.00 0.00 3.92; H2 -0.91 1.18 3.78; H3 1.13 0.15 2.95; H4 0.57 -0.02 5.30; Si5 -1.15 -2.02 3.55; H6 -2.07 -2.26 4.71; H7 -1.99 -1.93 2.32; Si8 0.38 -3.80 3.42; H9 1.53 -3.46 2.52; H10 0.93 -4.05 4.79; H11 -0.26 -5.06 2.92"}, "doubts": ["Some of these results are doubtful; see the notes after them."], "notes_on_the_results": {"doubts": ["In rev-vdW-DF2 3 of 5 starts of Si3H8* on the clean face didn't stay as they were. The lowest of those became SiH3SiH2SiH2* + H*, 0.87 eV below the given state, which may be short-lived."]}, "run_times": ["a search for a fragment's layers with the learned potential PET-MAD (111 atoms): 1,681 s on 16 vCPUs (AMD EPYC).", "anneals by molecular dynamics, and relaxations with a learned potential, and not DFT (93 atoms): 109 s on one shared H100.", "relaxations with a learned potential, and not DFT, 2 runs (93 to 104 atoms): 1 to 23 s each on one shared H100.", "rev-vdW-DF2 relaxation of a slab in our DFT code, 7 runs (93 to 104 atoms): 56 to 576 s each on 16 vCPUs (AMD EPYC, Intel Xeon).", "rev-vdW-DF2 single point on a slab in our DFT code, with a search for lower electronic states, 4 runs (93 to 104 atoms): 30 to 557 s each on 16 vCPUs (AMD EPYC, Intel Xeon).", "a search for a fragment's poses with the learned potential PET-MAD (104 atoms): 778 s on 16 vCPUs (AMD EPYC).", "r²SCAN+rVV10 single point on a slab in our DFT code, with a search for lower electronic states, 2 runs (93 to 104 atoms): 434 to 518 s each on 16 vCPUs (Intel Xeon).", "optB88-vdW single point on a slab in our DFT code, with a search for lower electronic states, 2 runs (93 to 104 atoms): 45 to 59 s each on 16 vCPUs (AMD EPYC).", "RPBE single point on a slab in our DFT code, with a search for lower electronic states, 2 runs (93 to 104 atoms): 44 to 53 s each on 16 vCPUs (AMD EPYC).", "rev-vdW-DF2 force constants of an adsorbate by finite differences in our DFT code, 2 runs (104 atoms): 358 to 691 s each on 16 vCPUs (AMD EPYC)."]}